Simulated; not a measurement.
{"formula": "Sb2Te3", "space_group": "R-3m", "property": "the optical frequencies, with the atoms that move in each", "method": {"name": "lattice dynamics at Γ, starting from the crystal as relaxed in r²SCANh", "program": "our DFT code", "run_in": "r²SCANh", "as_run": ["Our DFT code calculated the vibrations at Γ by perturbation theory in r²SCANh, for the relaxed crystal. The force constants come from a coarser k-mesh than usual, and are corrected by the change that r²SCAN shows between the two."], "in_general": "The harmonic frequencies at the zone centre of the primitive cell are calculated in the ground state's own method and magnetic order, for a metal or an insulator. They leave out the longitudinal shift, anharmonicity and the rest of the zone, so they can't show that a crystal is stable. Against 15 or more crystals' measurements, r²SCAN's and HSE06's highest frequency was typically 2 or 3% off, more if soft. Our DFT code gives the force constants, or VASP the forces on displaced atoms, from which our own scripts take them. The scripts impose the crystal's symmetry and the acoustic sum rule, and find the modes."}, "notes": ["Our DFT code calculated the vibrations at Γ by perturbation theory in r²SCANh, for the relaxed crystal. The force constants come from a coarser k-mesh than usual, and are corrected by the change that r²SCAN shows between the two."], "structure": {"cell": {"a": 4.284, "c": 32.202}, "sites": [["Sb", "6c", 0, 0, 0.3949], ["Te", "3a", 0, 0, 0], ["Te", "6c", 0, 0, 0.2195]], "relaxed_in": "r²SCANh", "starting_structure": "a measured one from the Crystallography Open Database"}, "values": {"lowest_optical_vibration_at_Γ_in_cm⁻¹": 46, "highest_vibration_at_Γ_without_the_longitudinal_shift_in_cm⁻¹": 177}, "notes_on_the_results": {"notes": ["Optical vibrations at Γ in cm⁻¹, each with the element that has the largest share of its kinetic energy: 46 (×2, 59% Sb), 52 (×2, 61% Sb), 67 (64% Te), 105 (×2, 100% Te), 113 (×2, 59% Te), 115 (99% Te), 163 (60% Sb), 177 (64% Sb). In a polar crystal these are the transverse frequencies.", "Each element's frequency in cm⁻¹, if one of its atoms moved in every primitive cell, all in step, with the other atoms held, as a root mean square over sites and directions: Sb 95 and Te 93. The root mean square of all the frequencies at Γ, with the three acoustic ones as zero, is 94 cm⁻¹."]}, "run_times": {"this_calculation": ["Our DFT code, r²SCANh DFPT Γ-point phonons with their ground state (5 atoms, 121 k-points): 23 min on 32 vCPUs (AMD EPYC).", "Our DFT code, r²SCAN DFPT Γ-point phonons with their ground state, 2 runs (5 atoms): 3.8 min (121 k-points) and 4.3 min (338 k-points) on 16 vCPUs (Intel Xeon).", "Together these used 14 vCPU-hours."]}}